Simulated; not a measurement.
{"formula": "CsGdCdSe3", "space_group": "Cmcm", "property": "an insulator's band gap by Slater's half-occupation idea, a semilocal stand-in for GW", "method": {"name": "the DFT-1/2 method, starting from the crystal as relaxed in r²SCAN+rVV10", "program": "VASP 6.6.1; Quantum ESPRESSO 7.5 for the free atoms' tabulated potentials", "run_in": "PBEsol-1/2", "in_general": "Ferreira, Marques and Teles's method (2008) adds to PBEsol the change in an atom's potential on losing half an electron, cut off to give the widest gap. It is self-consistent, without spin–orbit coupling. Against Tran and Blaha's measured gaps (2017), ours average 0.3 eV too wide for 32 semiconductors (at worst 1.0), and too narrow for five wide-gap oxides (0.5), seven wide-gap halides (1.0), and copper(I) oxide and halides (0.9). Quantum ESPRESSO's atomic code gives that change in the potential, and VASP the levels. Our own scripts trim the change, add it to the PAW data, choose the shells and radii, and find the band edges.", "caveats": ["The method is poor for magnets. In our tests the gaps of Fe₂O₃, MnO and NiO lay 0.6, 1.6 and 3.3 eV under the measured ones, Cr₂O₃'s wasn't widened, and CoO's and EuO's stayed closed. Both spins have the same correction here, but Doumont, Tran and Blaha (2019) did little better on the first five with one that depends on the spin. It can also err the other way: ferromagnetic GdN got a least direct gap of 1.9 eV, for a measured optical gap of 0.9 (Trodahl et al., 2007).", "Its base functional and its rule for d shells were kept here partly because the alternatives overshot measured gaps further, and this crystal may have been among those compared."]}, "notes": ["The method is poor for magnets. In our tests the gaps of Fe₂O₃, MnO and NiO lay 0.6, 1.6 and 3.3 eV under the measured ones, Cr₂O₃'s wasn't widened, and CoO's and EuO's stayed closed. Both spins have the same correction here, but Doumont, Tran and Blaha (2019) did little better on the first five with one that depends on the spin. It can also err the other way: ferromagnetic GdN got a least direct gap of 1.9 eV, for a measured optical gap of 0.9 (Trodahl et al., 2007)."], "values": {"band_gap_in_PBEsol-1/2_in_eV": 2.47, "excess_of_the_least_direct_gap_over_the_band_gap_in_PBEsol-1/2_in_eV": 0}, "structure": {"cell": {"a": 4.281, "b": 15.797, "c": 11.156}, "sites": [["Cs", "4c", 0, 0.2571, 0.25], ["Gd", "4a", 0, 0, 0], ["Cd", "4c", 0, 0.5423, 0.25], ["Se", "4c", 0, 0.9403, 0.25], ["Se", "8f", 0, 0.3782, 0.5463]], "relaxed_in": "r²SCAN+rVV10", "starting_structure": "a measured one from the Crystallography Open Database"}, "notes_on_the_results": {"notes": ["Band gap in PBEsol-1/2, by VASP, on the structure and in the magnetic order that r²SCAN+rVV10 gave: 2.47 eV, direct. That is in the zone of the magnetic cell, which is twice as large as the crystal's primitive cell and folds its bands.", "In plain PBEsol, the valence top's projection on the atoms' orbitals is 81% Se p and 12% Gd f. Half an electron was taken from Se 4p.", "The radius was scanned on a coarser k-mesh, where plain PBEsol gives a gap of 1.42 eV. With Se 4p's potential cut off at 1.94, 2.27 and 2.66 Å, the gap is 2.22, 2.45 and 2.41 eV, so 2.39 Å was taken, at the peak of a curve through those.", "With the correction, the projection is 83% Se p at the valence top, and 99% Gd f at the conduction bottom.", "Band gap in r²SCAN+rVV10 itself, by our DFT code in the ground state: 2.55 eV, indirect.", "Moments within atomic spheres in PBEsol-1/2: Gd 6.93 μB (r²SCAN+rVV10 has 6.99)."]}, "run_times": {"this_calculation": ["VASP, PBEsol-1/2 ground state and band-edge search, with the coarser runs that choose the correction (24 atoms, 12 k-points, spin-polarised): 53 min on 16 vCPUs (AMD EPYC)."]}}